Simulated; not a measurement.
{"formula": "C2H8Li2N10O3", "space_group": "P-1", "property": "band gap under pressure", "method": {"name": "r²SCAN+rVV10, from cells of slightly less and more volume with the shape and atoms relaxed, at 0 K", "program": "dft", "known_error": "In our tests of r²SCAN on nine mostly stiff crystals without moments, the gap's dE/d ln V was on average 1.0 eV from the measured one and its dE/dP 7 meV per GPa, though a soft crystal's error per GPa can be many times that."}, "notes": ["Its molecules, chains or layers are only weakly bound to one another, so the modulus, and any slope per GPa, is rough.", "The remaining notes are on the crystal's structure and ground state.", "The gap in r²SCAN+rVV10 is typically 20 to 30% too narrow, by our tests."], "structure": {"cell": {"a": 6.665, "b": 7.668, "c": 9.929, "alpha": 83.77, "beta": 75.39, "gamma": 66.39}, "sites": [["Li", "2i", 0.0121, 0.361, 0.4263], ["Li", "2i", 0.071, 0.8625, 0.1663], ["C", "2i", 0.2975, 0.1493, 0.1122], ["C", "2i", 0.3192, 0.9457, 0.439], ["O", "2i", 0.1404, 0.5644, 0.7209], ["O", "2i", 0.2213, 0.488, 0.4188], ["O", "2i", 0.321, 0.6122, 0.1452], ["N", "2i", 0.1206, 0.1645, 0.9586], ["N", "2i", 0.1362, 0.0469, 0.6412], ["N", "2i", 0.1587, 0.0993, 0.5068], ["N", "2i", 0.1786, 0.067, 0.0734], ["N", "2i", 0.1996, 0.297, 0.9312], ["N", "2i", 0.2754, 0.8709, 0.6521], ["N", "2i", 0.3155, 0.2923, 0.0258], ["N", "2i", 0.3805, 0.1052, 0.229], ["N", "2i", 0.3922, 0.9326, 0.2958], ["N", "2i", 0.3958, 0.8021, 0.5252], ["H", "2i", 0.1513, 0.4771, 0.8014], ["H", "2i", 0.1977, 0.6582, 0.7341], ["H", "2i", 0.2752, 0.5398, 0.3295], ["H", "2i", 0.3113, 0.5099, 0.0987], ["H", "2i", 0.3568, 0.4, 0.4507], ["H", "2i", 0.4463, 0.6407, 0.0861], ["H", "2i", 0.5074, 0.1458, 0.2328], ["H", "2i", 0.4563, 0.1765, 0.7358]], "relaxed_in": "r²SCAN+rVV10", "starting_structure": "a measured one from the Crystallography Open Database"}, "values": {"gap_slope_with_pressure_meV_per_GPa": -44.3, "gap_slope_with_log_volume_eV": 1.19, "least_direct_gap_slope_with_log_volume_eV": 1.14, "hydrostatic_bulk_modulus_GPa": 26.8}, "ground_state": {"method": "r²SCAN+rVV10", "program": "dft", "energy_above_hull_meV_per_atom": 210, "band_gap_eV": 4.13, "magnetic_order": "none"}, "notes_on_the_results": {"notes": ["With 2% less and more volume (steps of 0.02 in ln V), and the shape and atoms relaxed, the pressure changes by +0.56 and −0.51 GPa, which is a bulk modulus of 26.8 GPa. Each 1% of volume changes a by 0.59%, b by 0.24% and c by 0.16%, and the angles too.", "The r²SCAN+rVV10 gap changes by −25 meV when squeezed and by +23 meV when stretched, so dE/d ln V is 1.19 eV and dE/dP is −44.3 meV per GPa.", "The least direct gap changes by −23 meV when squeezed and by +23 meV when stretched, so its dE/d ln V is 1.14 eV and its dE/dP is −42.5 meV per GPa."]}, "run_times": {"this_property": ["r²SCAN+rVV10 relaxation in a fixed cell, 9 runs (50 atoms, 90 k-points): from 19 s (1 step) to 2.5 min (9 steps) on 16 vCPUs, summing to 12 min.", "r²SCAN+rVV10 single point with band energies, 3 runs (50 atoms, 24 k-points, bands at 46 k-points): 8 to 21 s each on 16 vCPUs, summing to 45 s.", "Together these used 3.4 vCPU-hours."]}}